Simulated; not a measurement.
{"formula": "Ca2ZnBi2", "space_group": "Cmc2_1", "property": "orbital make-up of the electronic states", "method": {"name": "r²SCAN+rVV10, with Löwdin's projections of the states", "program": "our DFT code", "known_error": "In our tests on 61 crystals, our DFT code and VASP agreed within 0.05 eV on a centre and 1 point on a share nine times in ten, but another choice of orbitals often changes a share by 10 to 60% of itself, and typically moves a centre by 0.1 eV, or by 0.3 for an early metal's d and 0.7 for a metal's p."}, "notes": ["Our DFT code projects the states on free atoms' orbitals, made orthogonal by Löwdin's method, and our own script averages over energy, so counts and shares are approximate.", "A shell's centre is the mean energy of the middle 80% of its filled states, over all its element's atoms, and its marks are the means around their 10% and 90% points. Its count includes its share of the bonds, so a formally empty shell has one too.", "In our tests against measurement (in arXiv:1505.05245 and arXiv:2007.11150), r²SCAN put the d states of Zn and Cd 1.6 to 3.2 eV too high.", "Energies are from the valence-band top, and states are counted down to −17 eV. A shell may have gaps between its marks, so its centre is a mean and needn't be a level. Weight in a distant band can pull a mark far out, and the centre too.", "The shares of the highest filled and the lowest empty state are means over any states that are degenerate with them. Those within 0.3 eV can differ, since a flatter band nearby can outweigh that state.", "The rest of the states lies in shells that aren't named, such as most elements' outer s, or in no orbital, as between the atoms. Most metals' empty p shells aren't projected on, so their neighbours' counts and shares take in part of that weight.", "The empty d shell of Ca is projected on for the shares, and not for the counts.", "The d shell of Ca is wide enough to take in part of the neighbours' states, so its weight in the filled states can be too high.", "These states are calculated without spin–orbit coupling, which would split Bi 6p, and could mix or swap the make-up of the band edges.", "The remaining notes are on the crystal's structure and ground state.", "Without spin–orbit coupling, the gap in r²SCAN+rVV10 of a compound of Pb, Bi or Po can be far wider than the real one, as it is in PbTe and Bi₂Te₃.", "With spin–orbit coupling a gap in r²SCAN+rVV10 is usually too narrow, so it needn't be nearer the real one than the gap without."], "values": {"filled_shells": {"Zn 3d": {"electrons_per_atom": 10.0, "centre_eV": -7.76, "lower_mark_eV": -7.8, "upper_mark_eV": -7.7}, "Bi 6s": {"electrons_per_atom": 1.8, "centre_eV": -11.11, "lower_mark_eV": -11.5, "upper_mark_eV": -8.9}, "Bi 6p": {"electrons_per_atom": 4.8, "centre_eV": -2.36, "lower_mark_eV": -4.5, "upper_mark_eV": -1.1}}, "shares_within_0.3_eV_of_the_valence_band_top_percent": {"Bi 6p": 81, "Ca 3d": 14, "Zn 3d": 1, "the rest": 4}, "shares_within_0.3_eV_of_the_conduction_band_bottom_percent": {"Ca 3d": 52, "Bi 6p": 16, "Bi 6s": 2, "the rest": 30}, "shares_of_the_highest_filled_state_percent": {"Bi 6p": 79, "Ca 3d": 14, "Zn 3d": 1, "the rest": 5}, "shares_of_the_lowest_empty_state_percent": {"Ca 3d": 58, "Bi 6p": 10, "Bi 6s": 1, "the rest": 30}}, "structure": {"cell": {"a": 4.629, "b": 17.256, "c": 7.296}, "sites": [["Ca", "4a", 0, 0.0162, 0], ["Ca", "4a", 0, 0.2028, 0.3004], ["Zn", "4a", 0, 0.4094, 0.1629], ["Bi", "4a", 0, 0.1697, 0.7613], ["Bi", "4a", 0, 0.429, 0.7758]], "relaxed_in": "r²SCAN+rVV10", "starting_structure": "a calculated one, made by putting other elements into a structure from the Materials Project or the Crystallography Open Database and relaxing it with the learned potential PET-OMat"}, "ground_state": {"method": "r²SCAN+rVV10", "program": "our DFT code", "energy_above_hull_meV_per_atom": 8, "magnetic_order": "none"}, "run_times": {"this_property": ["Our DFT code, r²SCAN+rVV10 single point with density of states, 2 runs (10 atoms, 196 k-points, 1,352-point k-mesh for the density of states): 66 s each on 16 vCPUs (AMD EPYC).", "Of these, the runs added for the analysis of the shells (methods run: r²SCAN+rVV10) used 18 vCPU-minutes.", "Of these, the runs added for the analysis of the band edges (methods run: r²SCAN+rVV10) used 18 vCPU-minutes.", "A calculation may also rest on runs that weren't added for it."]}}